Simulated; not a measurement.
{"material": "amorphous Ta₉₅Zr₅ oxide", "family": "amorphous high-κ oxides", "design": {"base": "Ta", "second": "Zr", "second_percent": 5, "third": null, "third_percent": 0, "fourth": null, "fourth_percent": 0, "nitrogen": 0}, "nominal_atomic_percent": {"O": 71.22, "Ta": 27.34, "Zr": 1.44}, "method": "One cell of this glass, which learned potentials quenched from the melt and DFT then relaxed. One cell's values scatter about the glass's. Springs kept the hot anions from pairing. So fast a quench leaves more disorder than a real glass has, and the composition may really crystallise or unmix. VASP then calculated the cells in r²SCAN+rVV10 at one k-point, without spin. A cell counts as relaxed if no force is over 0.15 eV/Å. A learned potential proposes how the ions follow a strain or a field, and directions in which it slides are pinned. That can leave one cell's modulus a fifth too high. The moduli are Voigt's averages, an upper bound. Neighbours are counted within 1.32 times the cation's usual distance to its three nearest anions, and their means are over the cations. The mean bond length averages each kind of bond's median. The formation energy is from the elements' crystals and molecules, whose runs had their own cutoff and k-meshes, with no correction. The electrons' responses are plain r²SCAN's. The spectrum is of independent electrons on a finer mesh, with the empty bands raised by HSE06's shift. Tauc's line is fitted where α is 30,000 to 200,000 per cm, and no gap is given where it ends well below the cells' lowest transitions. The index is at 633 nm, from ε∞ in a finite field, with that spectrum's dispersion.", "check_against_measurements": {"summary": "Against measurements on dense films and bulk glasses of oxides and oxynitrides, this method's mean error, and its root-mean-square error in a change, were: density 1% low and 5% (45 cases); Young's modulus 18% low and 21% (29 cases); index 1% high and 3% (34 cases); dielectric constant κ 3% low and 37% (76 cases); Tauc gap 13% low and 23% (31 cases, and 1 with no value). Over amorphous materials of all sorts, they were 1% high and 2% for 50 bond lengths, and 1% high and 13% for 53 coordination numbers. No formation energy or thermal conductivity was compared.", "properties": {"density": {"bar": "met", "least_change_taken_as_resolved": "12%"}, "Young's modulus": {"bar": "missed, with an error in a change of 21% (23% among films), against a bar of 11% and 64% for predicting no change", "least_change_taken_as_resolved": "26%"}, "refractive index": {"bar": "missed, with an error in a change of 4.1% among films, against a bar of 3.5% and 19% for predicting no change", "least_change_taken_as_resolved": "7%"}, "dielectric constant κ": {"bar": "missed, with an error in a change of 37% (45% among films), against a bar of 15% and 90% for predicting no change", "least_change_taken_as_resolved": "57%"}, "Tauc gap": {"bar": "missed, with an error in a change of 23%, against a bar of 9% and 39% for predicting no change", "least_change_taken_as_resolved": "26%"}, "mean bond length": {"bar": "missed, with an error in a change of 2.7% among films, against a bar of 2% and 22% for predicting no change", "least_change_taken_as_resolved": "4%"}, "mean coordination number": {"bar": "missed, with an error in a change of 13% (15% among films), against a bar of 10% and 69% for predicting no change", "least_change_taken_as_resolved": "17%"}}}, "atoms_in_the_cell": {"O": 72, "Ta": 28, "Zr": 1}, "density_g_per_cm3": 7.4, "youngs_modulus_gpa": 109.53, "mean_coordination": 5.69, "mean_bond_length_angstrom": 1.963, "formation_energy_ev_per_atom": -3.051, "bulk_modulus_gpa": 75.252, "shear_modulus_gpa": 43.554, "failures": [], "structure_from_the_learned_potential": {"cubic_cell_side_angstrom": 11.249, "positions_angstrom": {"O": [[2.654, 4.624, 4.344], [4.351, 0.629, 0.341], [0.861, 9.635, 6.865], [3.267, 3.182, 7.419], [7.876, 5.597, 3.535], [2.051, 3.779, 11.161], [3.461, 1.887, 2.597], [5.702, 6.761, 8.663], [9.112, 1.321, 1.948], [9.664, 10.418, 6.056], [8.345, 10.421, 3.452], [9.878, 4.12, 6.688], [8.847, 2.77, 9.906], [0.057, 11.216, 9.446], [10.505, 10.244, 1.273], [6.222, 6.01, 1.273], [1.842, 6.473, 0.507], [3.022, 5.422, 8.194], [7.136, 0.214, 6.279], [8.812, 10.776, 10.804], [0.828, 5.791, 2.863], [7.697, 8.283, 5.691], [5.782, 9.924, 4.922], [4.706, 10.629, 2.672], [9.459, 7.494, 2.957], [7.624, 5.662, 6.244], [6.483, 0.849, 9.495], [1.222, 7.487, 5.19], [3.635, 8.182, 10.414], [0.949, 3.846, 8.858], [3.048, 7.898, 7.632], [1.088, 0.935, 7.152], [5.022, 1.286, 6.791], [9.764, 8.028, 10.635], [6.319, 7.837, 3.244], [3.862, 4.831, 1.743], [2.174, 10.18, 1.343], [4.967, 6.381, 6.184], [7.826, 8.81, 1.324], [8.03, 7.333, 8.233], [5.19, 3.729, 5.518], [3.353, 10.507, 6.284], [1.264, 4.858, 6.299], [3.016, 1.721, 5.37], [11.047, 9.356, 3.989], [5.861, 9.016, 7.459], [7.058, 4.464, 10.623], [0.679, 2.611, 4.824], [10.261, 3.617, 0.686], [10.024, 3.736, 3.579], [3.567, 8.472, 4.675], [4.074, 11.137, 8.514], [5.953, 1.494, 3.923], [0.426, 1.027, 2.505], [8.741, 5.916, 0.825], [6.758, 0.319, 1.319], [4.685, 3.075, 10.066], [10.05, 9.338, 8.529], [2.778, 1.787, 9.25], [11.15, 6.799, 7.795], [9.394, 0.929, 7.839], [5.739, 2.952, 1.376], [3.824, 8.093, 1.897], [9.804, 5.424, 9.397], [7.93, 3.072, 4.966], [4.058, 5.376, 10.374], [7.147, 2.78, 7.448], [0.976, 8.947, 10.661], [0.996, 8.236, 2.206], [1.191, 3.385, 2.541], [10.478, 5.84, 4.818], [1.912, 10.999, 3.974]], "Ta": [[8.711, 4.79, 4.968], [0.718, 4.456, 4.401], [5.276, 10.546, 6.617], [2.036, 1.632, 3.791], [8.944, 4.54, 10.831], [5.432, 4.558, 0.432], [4.627, 1.134, 9.901], [11.188, 7.453, 3.663], [9.704, 7.473, 8.872], [10.546, 9.868, 10.538], [4.773, 8.887, 3.314], [10.442, 2.531, 2.206], [2.301, 8.713, 6.139], [7.971, 1.734, 8.685], [7.731, 7.035, 2.136], [6.316, 2.303, 5.622], [6.571, 7.15, 6.867], [2.084, 4.857, 1.452], [2.875, 3.802, 9.395], [3.956, 6.912, 9.081], [8.352, 10.671, 1.421], [2.955, 1.201, 7.253], [10.895, 10.965, 7.555], [2.351, 8.353, 0.631], [11.207, 4.887, 7.671], [0.755, 10.258, 2.59], [5.213, 1.191, 2.17], [8.046, 10.078, 5.231]], "Zr": [[3.589, 4.802, 6.101]]}}, "structure_relaxed_by_dft": {"cubic_cell_side_angstrom": 11.229, "positions_angstrom": {"O": [[2.646, 4.598, 4.312], [4.332, 0.612, 0.358], [0.86, 9.63, 6.83], [3.254, 3.19, 7.417], [7.861, 5.59, 3.519], [2.051, 3.765, 11.157], [3.454, 1.902, 2.581], [5.719, 6.716, 8.659], [9.103, 1.315, 1.942], [9.625, 10.411, 6.042], [8.32, 10.405, 3.435], [9.858, 4.111, 6.666], [8.804, 2.738, 9.911], [0.078, 11.204, 9.416], [10.482, 10.219, 1.268], [6.213, 6.013, 1.258], [1.839, 6.457, 0.496], [2.984, 5.421, 8.192], [7.116, 0.248, 6.29], [8.806, 10.783, 10.759], [0.822, 5.773, 2.863], [7.701, 8.262, 5.689], [5.782, 9.899, 4.949], [4.706, 10.618, 2.69], [9.448, 7.48, 2.923], [7.594, 5.641, 6.24], [6.45, 0.804, 9.454], [1.223, 7.452, 5.184], [3.648, 8.163, 10.398], [0.941, 3.825, 8.847], [3.051, 7.906, 7.623], [1.073, 0.951, 7.106], [5.001, 1.297, 6.826], [9.762, 8.014, 10.626], [6.329, 7.824, 3.258], [3.867, 4.828, 1.74], [2.185, 10.164, 1.339], [4.943, 6.381, 6.191], [7.805, 8.803, 1.307], [8.032, 7.33, 8.22], [5.177, 3.723, 5.532], [3.351, 10.492, 6.251], [1.26, 4.837, 6.288], [3.021, 1.746, 5.361], [11.02, 9.344, 3.994], [5.879, 9.01, 7.485], [7.038, 4.472, 10.584], [0.654, 2.592, 4.809], [10.242, 3.613, 0.682], [10.004, 3.744, 3.579], [3.559, 8.443, 4.662], [4.02, 11.09, 8.491], [5.923, 1.496, 3.931], [0.434, 1.017, 2.498], [8.733, 5.905, 0.805], [6.749, 0.331, 1.316], [4.672, 3.049, 10.063], [10.054, 9.327, 8.5], [2.765, 1.774, 9.232], [11.172, 6.795, 7.788], [9.391, 0.957, 7.812], [5.747, 2.947, 1.373], [3.833, 8.078, 1.9], [9.788, 5.409, 9.352], [7.924, 3.046, 4.942], [4.058, 5.352, 10.342], [7.13, 2.796, 7.457], [0.994, 8.942, 10.635], [1.0, 8.224, 2.204], [1.179, 3.364, 2.539], [10.439, 5.841, 4.813], [1.922, 10.973, 3.972]], "Ta": [[8.69, 4.776, 4.963], [0.698, 4.444, 4.406], [5.26, 10.543, 6.659], [2.037, 1.63, 3.784], [8.924, 4.525, 10.793], [5.418, 4.549, 0.424], [4.602, 1.11, 9.89], [11.166, 7.445, 3.654], [9.713, 7.46, 8.852], [10.537, 9.851, 10.509], [4.783, 8.874, 3.323], [10.432, 2.532, 2.204], [2.298, 8.699, 6.119], [7.943, 1.706, 8.672], [7.716, 7.014, 2.118], [6.317, 2.301, 5.634], [6.568, 7.144, 6.868], [2.081, 4.852, 1.471], [2.861, 3.799, 9.388], [3.962, 6.901, 9.05], [8.343, 10.654, 1.407], [2.943, 1.209, 7.244], [10.869, 10.956, 7.529], [2.366, 8.334, 0.628], [11.181, 4.878, 7.673], [0.756, 10.24, 2.583], [5.207, 1.199, 2.172], [8.001, 10.066, 5.214]], "Zr": [[3.567, 4.801, 6.078]]}}, "run_times": ["melt and quench on the learned potential PET-MAD-S 1.6 (with VASP's single points, to correct its pressure), 6 runs (97 to 101 atoms): 3,800 to 7,905 s each on 4 vCPUs (AMD EPYC, Intel Xeon).", "r²SCAN+rVV10 relaxation in VASP, 6 runs (97 to 101 atoms): 589 to 2,850 s each on 16 vCPUs (AMD EPYC).", "r²SCAN response to a field in VASP, 4 runs (97 to 101 atoms): 1,577 to 2,350 s each on 16 vCPUs (AMD EPYC, Intel Xeon).", "r²SCAN+rVV10 force constants in VASP, 4 runs (97 to 101 atoms): 547 to 622 s each on 16 vCPUs (AMD EPYC, Intel Xeon).", "r²SCAN+rVV10 elastic constants in VASP, 6 runs (97 to 101 atoms): 832 to 1,619 s each on 16 vCPUs (AMD EPYC, Intel Xeon).", "HSE06 levels in VASP, 4 runs (97 to 101 atoms): 221 to 352 s each on 16 vCPUs (AMD EPYC, Intel Xeon).", "r²SCAN optical spectrum in VASP, 4 runs (97 to 101 atoms): 411 to 1,029 s each on 16 vCPUs (AMD EPYC, Intel Xeon).", "r²SCAN response to a field in VASP (again, by damped steps, as the Born charges had missed their sum rule) (97 atoms): 4,244 s on 16 vCPUs (AMD EPYC)."]}